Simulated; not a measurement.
{"formula": "Cs2MgGe3Se8", "space_group": "P2_12_12_1", "property": "formation and cohesive energy", "units": {"formation energy": "eV per atom", "cohesive energy": "eV per atom"}, "notes": ["The measured volume is a single paper's, mostly at room temperature, and other papers' can differ from it by 1 or 2%.", "These energies are for 0 K, without zero-point motion, and without spin–orbit coupling unless their method names it.", "The starting structure is a measured one from the Crystallography Open Database, with 56 atoms in the primitive cell.", "A method without structure_from relaxed the crystal itself. Its time sums all of its runs on this crystal, with any search of magnetic orders. A method with structure_from starts from that ground state, whose runs its time leaves out, and so does one with relaxed_again_from, which then relaxes the crystal by its own method. Runs on elements and free atoms, which many crystals share, are mostly left out too. Machines differ, so like runs' times can differ severalfold. K-points are counted before symmetry."], "caution": "Some of these results are doubtful; see the notes after them.", "calculated": {"the local density approximation": [{"method": "LDA", "program": "our DFT code", "notes": ["Its PAW files were made for PBE, and in tests two programs' LDA formation energies typically differed by 0.01 eV per atom, and by 0.02 in oxides."], "values": {"formation energy": -0.699}, "volume_above_measured_percent": -8.3, "vCPU_hours": 1.7, "longest_run": "Our DFT code, LDA single point with band energies (56 atoms, 8 k-points, bands at 28 k-points): 1.7 min on 16 vCPUs (Intel Xeon)"}], "GGAs": [{"method": "AM05", "program": "VASP 6.6.1", "values": {"formation energy": -0.717}, "volume_above_measured_percent": 10.7}, {"method": "BLYP", "program": "our DFT code", "caution": "Some of these results are doubtful; see the notes after them.", "values": {"formation energy": -0.767}, "volume_above_measured_percent": 27.1, "vCPU_hours": 2.1, "longest_run": "Our DFT code, BLYP relaxation (56 atoms, 6 k-points, 5 steps): 1.9 min on 16 vCPUs (AMD EPYC)"}, {"method": "PBE", "program": "VASP 6.6.1", "values": {"formation energy": -0.733}, "volume_above_measured_percent": 13.1}, {"method": "PBE", "program": "our DFT code", "values": {"formation energy": -0.735}, "volume_above_measured_percent": 13.0, "vCPU_hours": 2.2, "longest_run": "Our DFT code, PBE single point with band energies (56 atoms, 6 k-points, bands at 30 k-points): 3.6 min on 16 vCPUs (Intel Xeon)"}, {"method": "PBEsol", "program": "our DFT code", "values": {"formation energy": -0.703}, "volume_above_measured_percent": -0.6, "vCPU_hours": 1.9, "longest_run": "Our DFT code, PBEsol single point with band energies (56 atoms, 8 k-points, bands at 27 k-points): 1.7 min on 16 vCPUs (Intel Xeon)"}, {"method": "PBEsol", "program": "VASP 6.6.1", "values": {"formation energy": -0.7}, "volume_above_measured_percent": -0.5}, {"method": "revPBE", "program": "our DFT code", "caution": "Some of these results are doubtful; see the notes after them.", "values": {"formation energy": -0.725}, "volume_above_measured_percent": 26.3, "vCPU_hours": 2.3, "longest_run": "Our DFT code, revPBE single point (56 atoms, 6 k-points, spin-polarised): 94 s on 16 vCPUs (AMD EPYC)"}, {"method": "RPBE", "program": "our DFT code", "caution": "Some of these results are doubtful; see the notes after them.", "values": {"formation energy": -0.724}, "volume_above_measured_percent": 28.2, "vCPU_hours": 2.9, "longest_run": "Our DFT code, RPBE single point with band energies (56 atoms, 6 k-points, bands at 30 k-points): 2.4 min on 16 vCPUs (AMD EPYC)"}], "GGAs with dispersion forces": [{"method": "BEEF-vdW", "program": "VASP 6.6.1", "values": {"formation energy": -0.753}, "volume_above_measured_percent": 13.6}, {"method": "optB86b-vdW", "program": "VASP 6.6.1", "values": {"formation energy": -0.729}, "volume_above_measured_percent": -0.6}, {"method": "optB88-vdW", "program": "VASP 6.6.1", "values": {"formation energy": -0.749}, "volume_above_measured_percent": 1.0}, {"method": "PBE+D3", "program": "our DFT code", "values": {"formation energy": -0.712}, "volume_above_measured_percent": -1.5, "vCPU_hours": 1.8, "longest_run": "Our DFT code, PBE+D3 single point with band energies (56 atoms, 8 k-points, bands at 28 k-points): 1.9 min on 16 vCPUs (Intel Xeon)"}, {"method": "rev-vdW-DF2", "program": "VASP 6.6.1", "values": {"formation energy": -0.717}, "volume_above_measured_percent": -0.1}, {"method": "revPBE+D3", "program": "our DFT code", "values": {"formation energy": -0.694}, "volume_above_measured_percent": -3.1, "vCPU_hours": 1.7, "longest_run": "Our DFT code, revPBE+D3 single point with band energies (56 atoms, 8 k-points, bands at 28 k-points): 2.2 min on 16 vCPUs (AMD EPYC)"}, {"method": "rVV10", "program": "VASP 6.6.1", "values": {"formation energy": -0.705}, "volume_above_measured_percent": 1.3}, {"method": "vdW-DF-cx", "program": "VASP 6.6.1", "values": {"formation energy": -0.717}, "volume_above_measured_percent": -1.8}, {"method": "vdW-DF2", "program": "VASP 6.6.1", "values": {"formation energy": -0.748}, "volume_above_measured_percent": 12.0}, {"method": "vdW-DF3-opt2", "program": "VASP 6.6.1", "values": {"formation energy": -0.711}, "volume_above_measured_percent": -1.8}], "meta-GGAs": [{"method": "LAK", "program": "VASP 6.6.1", "values": {"formation energy": -0.83}, "volume_above_measured_percent": 7.0}, {"method": "MS2", "program": "VASP 6.6.1", "values": {"formation energy": -0.796}, "volume_above_measured_percent": 6.5}, {"method": "revTPSS", "program": "VASP 6.6.1", "notes": ["In our tests this functional took one or more elements, which it isn't run on, to energies that seem too low by over 0.1 eV per atom. A compound could do the same."], "values": {"formation energy": -0.781}, "volume_above_measured_percent": 8.7}, {"method": "r²SCAN", "program": "our DFT code", "values": {"formation energy": -0.852, "cohesive energy": 3.35}, "volume_above_measured_percent": 5.8, "vCPU_hours": 2.0, "longest_run": "Our DFT code, r²SCAN single point (56 atoms, 45 k-points): 3.0 min on 16 vCPUs (AMD EPYC)"}, {"method": "r²SCAN", "program": "VASP 6.6.1", "values": {"formation energy": -0.851, "cohesive energy": 3.35}, "volume_above_measured_percent": 5.7}, {"method": "r²SCAN+D3", "program": "our DFT code", "values": {"formation energy": -0.846}, "volume_above_measured_percent": 0.2, "vCPU_hours": 2.5, "longest_run": "Our DFT code, r²SCAN+D3 single point with band energies (56 atoms, 8 k-points, bands at 28 k-points): 2.5 min on 16 vCPUs (AMD EPYC)"}, {"method": "r²SCAN+D4", "program": "our DFT code", "values": {"formation energy": -0.84}, "volume_above_measured_percent": 1.8, "vCPU_hours": 1.9, "longest_run": "Our DFT code, r²SCAN+D4 single point with band energies (56 atoms, 8 k-points, bands at 28 k-points): 1.9 min on 16 vCPUs (AMD EPYC)"}, {"method": "r²SCAN+rVV10", "program": "our DFT code", "values": {"formation energy": -0.845, "cohesive energy": 3.5}, "volume_above_measured_percent": -0.6, "vCPU_hours": 1.7, "longest_run": "Our DFT code, r²SCAN+rVV10 single point with band energies (56 atoms, 8 k-points, bands at 27 k-points): 99 s on 16 vCPUs (AMD EPYC)"}, {"method": "r²SCAN-L", "program": "VASP 6.6.1", "notes": ["In our tests this functional took one or more elements, which it isn't run on, to energies that seem too low by over 0.1 eV per atom. A compound could do the same."], "values": {"formation energy": -0.81}, "volume_above_measured_percent": 4.5}, {"method": "SCAN", "program": "VASP 6.6.1", "values": {"formation energy": -0.817}, "volume_above_measured_percent": 4.0}], "hybrid functionals": [{"method": "B3LYP", "program": "our DFT code", "caution": "Some of these results are doubtful; see the notes after them.", "values": {"formation energy": -0.855}, "volume_above_measured_percent": 22.5, "vCPU_hours": 8.3, "longest_run": "Our DFT code, B3LYP single point with band energies (56 atoms, 4 k-points, bands at 1 k-point): 4.2 min on 32 vCPUs (Intel Xeon)"}, {"method": "HSE06", "program": "our DFT code", "values": {"formation energy": -0.827}, "volume_above_measured_percent": 10.8, "vCPU_hours": 9.9, "longest_run": "Our DFT code, HSE06 single point with band energies (56 atoms, 4 k-points, bands at 3 k-points): 7.7 min on 32 vCPUs (AMD EPYC)"}, {"method": "HSE06+D3", "program": "our DFT code", "values": {"formation energy": -0.836}, "volume_above_measured_percent": -5.3, "vCPU_hours": 7.0, "longest_run": "Our DFT code, r²SCAN+rVV10 relaxation (56 atoms, 45 k-points, 8 steps): 4.2 min on 16 vCPUs (Intel Xeon)"}, {"method": "HSEsol", "program": "our DFT code", "values": {"formation energy": -0.819}, "volume_above_measured_percent": 1.7, "vCPU_hours": 352, "longest_run": "Our DFT code, HSEsol single point with band energies, unfinished (56 atoms, 4 k-points, bands at 2 k-points): 10 h on 32 vCPUs (AMD EPYC)"}, {"method": "PBE0", "program": "our DFT code", "values": {"formation energy": -0.836}, "volume_above_measured_percent": 10.4, "vCPU_hours": 8.4, "longest_run": "Our DFT code, PBE0 single point with band energies (56 atoms, 4 k-points, bands at 3 k-points): 4.2 min on 32 vCPUs (AMD EPYC)"}, {"method": "r²SCAN0", "program": "our DFT code", "values": {"formation energy": -0.907}, "volume_above_measured_percent": 5.3, "vCPU_hours": 7.3, "longest_run": "Our DFT code, r²SCAN0 single point with band energies (56 atoms, 4 k-points, bands at 2 k-points): 4.0 min on 32 vCPUs (AMD EPYC)"}, {"method": "r²SCANh", "program": "our DFT code", "values": {"formation energy": -0.877}, "volume_above_measured_percent": 5.5, "vCPU_hours": 9.8, "longest_run": "Our DFT code, r²SCANh single point with band energies (56 atoms, 4 k-points, bands at 2 k-points): 6.8 min on 32 vCPUs (Intel Xeon)"}]}, "without_a_value": [{"methods": ["HSE06 in VASP"], "why": "It gave no result. The cell is over our size limit for HSE06 in VASP, which counts its volume, electrons and k-points."}, {"methods": ["r²SCAN in ABINIT"], "why": "It gave no result. Our own script stopped ABINIT's run of band energies, because its log had been silent for 30 minutes. But ABINIT logs only the first k-point of such a run, so it was probably still working. That is listed as an error, though the stop was ours."}, {"methods": ["OFR2 in VASP"], "why": "Our set-up doesn't run it."}], "notes_on_the_results": {"notes_on_several_methods": [{"methods": ["BLYP", "revPBE", "RPBE", "B3LYP"], "note": "Its relaxation moved far from the starting structure, so its bonding may differ from the real crystal's."}]}}